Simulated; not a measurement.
{"material": "amorphous SiO₂/largely crystalline HfO₂ with an oxide layer of 50% Cs and 50% Hg", "family": "dipole layers between amorphous silica and largely crystalline hafnia", "design": {"dopant": "Hg", "codopant": "Cs", "share": 50}, "added_cations_1e14_per_cm2": {"Cs": 3.63, "Hg": 3.63}, "method": "Learned potentials made this structure. NEP89 quenched the two films, and PET-MAD relaxed them, and then, with every mass set to 25 u, melted the middle of the stack at 5000 K, held it at 3200 K for 4.5 ps, cooled it to 1400 K in 9 ps and then to 100 K, and relaxed it. r²SCAN at 500 eV (PAW, Γ point, dipole correction) then relaxed it for up to 12 steps, towards 0.12 eV/Å. Atoms tagged 0 stayed where the potentials put them, and those tagged 2 moved as one body. The undoped stacks' and crystalline oxides' values were calculated beforehand in the DFT code, with the same PAW files. A threshold shift is the vacuum step of a blank, which is the same stack with a layer of HfO₂, less this stack's.", "check_against_measurements": "This method missed its check: for six elements, differences between mean shifts were 0.32 V off, where 0.25 was allowed and predicting no change gives 0.44. That supports a large change's direction, and not its size. The other quantities are unchecked. No measured shift was compared for Cs. No measured shift was compared for Hg.", "limits": "There is no silicon channel, gate metal or fixed charge, and the layer was put at the interface by hand. The potentials have no explicit long-range electrostatics. PET-MAD's energies favour large dipoles more than r²SCAN's do, so it probably exaggerates differences between layers. The slab's free faces can set its gap. The melt's height is fixed by an assumed volume for each oxide, which the added thickness mostly repeats.", "note": "This is one small glass. Its step scatters from glass to glass by 0.6 to 1.2 V, depending on the layer, so only the mean of many is a prediction. A state's shares are as the DFT code divides it among the atoms, and another division would give other shares.", "zero_of_the_shifts": "The blank only adds HfO₂ to HfO₂, which should shift nothing, yet its vacuum step lies 0.26 ± 0.05 V from that of the stack with no layer, for an unknown cause. So the zero of these shifts is unsure by about that much, and those from the blank were mostly more negative than the measured ones.", "threshold_shift_of_all_cells_V": {"mean": -1.656, "standard_error": 0.107, "cells": 99, "mean_from_the_stack_with_no_layer": -1.392}, "r2SCAN": {"vacuum_step_hafnia_less_silica_eV": 0.8, "slab_gap_eV": 2.693, "highest_filled_state_shares": {"Si": 0.0, "O": 0.94, "Hf": 0.04, "Cs": 0.02, "Hg": 0.0}, "lowest_empty_state_shares": {"Si": 0.02, "O": 0.53, "Hf": 0.04, "Cs": 0.03, "Hg": 0.39}, "threshold_shift_V": -2.34, "largest_force_left_eV_per_angstrom": 0.087, "dopants": {"Cs": {"effective_coordination_number": 7.07, "oxygen_bond_angstrom": 3.159, "share_of_its_oxygens_on_Si": 0.65, "share_of_its_oxygens_on_Hf": 0.45}, "Hg": {"effective_coordination_number": 2.11, "oxygen_bond_angstrom": 2.008, "share_of_its_oxygens_on_Si": 0.29, "share_of_its_oxygens_on_Hf": 0.57}}, "Si_O_Si_bridges": 45, "oxygens_on_one_Si": 7, "O_O_bonds": 0}, "structure_from_the_learned_potentials": {"cell_angstrom": [10.5, 10.5, 30.0], "elements": "Si O Si O O O O Si Si Si O Si Si O O O O O Si O O O Si Si O O Si O O Si Si O Si O O O O O Si O O Si O O O O O Si Si O O O O Si Si O O O O O O Si Si O O O O Si O Si O O O Hf Hf O Hf Hf O Hf Hf O O O O O O O O O Hf Hf Hf O O O O O O O Hf Hf Hf Hf O O O O Hf O O O Hf O O Hf O O O O O Hf O O O O O Hf O O O O Hf O Hf Hf Hf Hf O O O O O Hf O Cs Cs O Hg O O Hg O Cs Hg O Hg Cs", "tags": "11111001000011011001110101010110000100111000010100101100000111001011101122211121121121111122211112121112121211111212221211212212111211111211122111111111111111", "positions_angstrom": [[6.225, 6.147, 9.564], [8.531, 8.661, 12.009], [2.139, 4.272, 10.584], [2.708, 0.84, 12.29], [6.111, 8.841, 11.084], [4.228, 0.771, 6.007], [3.615, 0.023, 8.361], [0.791, 6.746, 9.924], [8.544, 1.323, 6.122], [1.654, 8.799, 6.627], [7.317, 7.693, 6.104], [6.32, 3.353, 6.159], [5.46, 8.481, 17.666], [7.038, 0.296, 9.525], [10.498, 6.438, 8.548], [6.482, 7.643, 18.636], [0.962, 5.428, 10.904], [3.289, 8.769, 6.458], [4.272, 9.977, 6.976], [7.074, 6.494, 10.912], [0.6, 9.763, 12.024], [5.252, 9.766, 18.68], [1.027, 1.058, 5.838], [5.633, 3.038, 9.23], [3.034, 5.487, 8.024], [4.195, 2.54, 9.768], [7.544, 6.204, 6.746], [10.334, 7.771, 10.628], [8.376, 9.32, 7.987], [3.774, 1.852, 11.351], [6.495, 2.266, 12.059], [3.107, 3.1, 7.133], [0.102, 6.146, 6.968], [7.594, 2.522, 5.574], [7.888, 10.376, 5.707], [6.864, 0.672, 12.099], [9.104, 5.886, 6.439], [1.35, 9.315, 8.168], [1.198, 0.808, 11.685], [9.547, 10.344, 10.091], [2.284, 7.354, 9.698], [2.081, 4.222, 7.668], [1.308, 1.248, 7.444], [0.946, 4.78, 6.661], [2.177, 1.953, 5.06], [2.467, 3.037, 11.509], [8.712, 1.345, 7.767], [6.138, 10.438, 10.835], [7.343, 9.203, 6.707], [6.665, 4.953, 6.166], [4.92, 2.502, 12.393], [1.139, 9.95, 5.58], [4.614, 0.412, 10.865], [3.476, 6.301, 9.342], [8.544, 0.18, 8.891], [5.803, 9.532, 7.099], [6.145, 2.661, 7.637], [0.892, 7.412, 6.318], [7.179, 6.339, 8.325], [4.188, 7.479, 17.562], [1.536, 3.761, 9.127], [9.842, 9.172, 11.194], [2.012, 0.276, 8.555], [4.918, 3.121, 5.322], [3.452, 5.232, 10.561], [10.025, 1.533, 5.478], [1.565, 0.78, 10.032], [7.105, 7.844, 11.878], [5.721, 4.648, 9.348], [3.613, 2.255, 5.833], [4.888, 7.064, 9.366], [6.493, 7.531, 13.309], [2.058, 9.729, 23.091], [9.064, 8.057, 24.222], [0.325, 5.621, 22.613], [0.196, 6.282, 20.736], [9.054, 2.73, 22.008], [2.085, 2.924, 18.223], [9.074, 4.631, 23.119], [3.644, 5.683, 18.557], [5.611, 8.004, 20.56], [7.315, 6.812, 24.349], [2.068, 4.539, 19.486], [7.307, 3.707, 21.562], [5.562, 1.665, 23.796], [7.459, 5.644, 16.627], [7.215, 9.173, 20.784], [0.698, 7.678, 14.802], [0.423, 1.441, 18.038], [7.604, 1.4, 17.905], [3.805, 0.33, 23.628], [7.306, 0.329, 23.64], [5.562, 8.066, 24.215], [10.158, 4.114, 13.599], [3.856, 3.713, 21.584], [0.322, 8.914, 20.871], [3.92, 9.075, 20.792], [3.817, 9.252, 24.932], [9.089, 1.885, 19.99], [9.065, 1.661, 23.812], [0.323, 0.366, 19.879], [3.814, 0.552, 19.726], [9.276, 2.412, 13.905], [3.825, 5.624, 22.612], [3.854, 6.489, 20.569], [2.064, 1.665, 23.794], [7.317, 6.437, 20.68], [2.053, 7.158, 22.415], [7.362, 5.723, 18.625], [3.774, 1.171, 21.806], [0.432, 4.005, 17.513], [2.056, 9.865, 19.356], [2.094, 2.746, 21.997], [5.575, 4.638, 23.109], [7.426, 1.186, 21.828], [0.304, 0.327, 23.639], [5.555, 7.157, 22.409], [3.814, 6.81, 24.352], [0.028, 1.72, 12.3], [0.31, 9.247, 24.94], [1.78, 7.005, 18.696], [7.442, 0.589, 19.82], [7.304, 9.25, 24.94], [2.06, 1.903, 20.079], [2.074, 4.635, 23.11], [0.315, 6.806, 24.358], [3.488, 1.478, 17.966], [7.33, 5.622, 22.611], [0.309, 3.666, 21.613], [8.836, 0.339, 14.482], [8.985, 2.67, 15.833], [5.564, 9.73, 23.08], [9.318, 2.673, 17.813], [9.107, 9.861, 19.312], [0.282, 5.573, 18.872], [9.035, 8.028, 20.43], [5.568, 2.682, 21.955], [2.061, 8.061, 24.22], [3.233, 4.278, 17.222], [5.616, 1.602, 20.098], [0.285, 1.1, 21.796], [9.068, 7.154, 22.414], [9.058, 9.725, 23.094], [2.131, 8.044, 20.446], [6.685, 2.666, 10.454], [3.42, 8.416, 12.614], [5.539, 3.035, 16.229], [6.061, 8.906, 16.224], [7.527, 0.0, 16.269], [8.843, 4.364, 18.876], [7.551, 2.98, 13.018], [9.893, 9.167, 14.593], [5.517, 5.007, 18.761], [2.277, 9.542, 16.554], [0.087, 5.864, 14.296], [9.226, 6.982, 18.715], [7.036, 6.655, 15.029], [9.208, 3.792, 10.137]]}, "structure_after_r2SCAN": {"cell_angstrom": [10.5, 10.5, 30.0], "elements": "Si O Si O O O O Si Si Si O Si Si O O O O O Si O O O Si Si O O Si O O Si Si O Si O O O O O Si O O Si O O O O O Si Si O O O O Si Si O O O O O O Si Si O O O O Si O Si O O O Hf Hf O Hf Hf O Hf Hf O O O O O O O O O Hf Hf Hf O O O O O O O Hf Hf Hf Hf O O O O Hf O O O Hf O O Hf O O O O O Hf O O O O O Hf O O O O Hf O Hf Hf Hf Hf O O O O O Hf O Cs Cs O Hg O O Hg O Cs Hg O Hg Cs", "tags": "11111001000011011001110101010110000100111000010100101100000111001011101122211121121121111122211112121112121211111212221211212212111211111211122111111111111111", "positions_angstrom": [[6.213, 6.153, 9.554], [8.519, 8.669, 11.984], [2.171, 4.307, 10.582], [2.731, 0.883, 12.281], [6.114, 8.868, 10.983], [4.228, 0.771, 6.007], [3.615, 0.023, 8.361], [0.81, 6.79, 9.914], [8.544, 1.323, 6.122], [1.654, 8.799, 6.627], [7.317, 7.693, 6.104], [6.32, 3.353, 6.159], [5.974, 9.053, 17.204], [7.037, 0.321, 9.494], [10.498, 6.438, 8.548], [6.975, 8.291, 18.259], [1.01, 5.475, 10.869], [3.289, 8.769, 6.458], [4.272, 9.977, 6.976], [7.058, 6.516, 10.892], [0.574, 9.865, 12.039], [5.558, 10.337, 18.113], [1.027, 1.058, 5.838], [5.658, 3.042, 9.238], [3.034, 5.487, 8.024], [4.219, 2.557, 9.764], [7.544, 6.204, 6.746], [10.392, 7.837, 10.637], [8.376, 9.32, 7.987], [3.82, 1.892, 11.364], [6.554, 2.278, 12.061], [3.107, 3.1, 7.133], [0.102, 6.146, 6.968], [7.594, 2.522, 5.574], [7.888, 10.376, 5.707], [6.899, 0.679, 12.071], [9.104, 5.886, 6.439], [1.35, 9.315, 8.168], [1.236, 0.861, 11.648], [9.549, 10.361, 10.084], [2.297, 7.395, 9.648], [2.081, 4.222, 7.668], [1.308, 1.248, 7.444], [0.946, 4.78, 6.661], [2.177, 1.953, 5.06], [2.554, 3.102, 11.521], [8.712, 1.345, 7.767], [6.141, 10.468, 10.812], [7.343, 9.203, 6.707], [6.665, 4.953, 6.166], [4.98, 2.519, 12.396], [1.139, 9.95, 5.58], [4.626, 0.449, 10.862], [3.479, 6.333, 9.322], [8.544, 0.18, 8.891], [5.803, 9.532, 7.099], [6.145, 2.661, 7.637], [0.892, 7.412, 6.318], [7.179, 6.339, 8.325], [4.818, 7.978, 16.87], [1.562, 3.757, 9.134], [9.841, 9.215, 11.216], [2.012, 0.276, 8.555], [4.918, 3.121, 5.322], [3.479, 5.28, 10.548], [10.025, 1.533, 5.478], [1.592, 0.791, 10.013], [7.077, 7.888, 11.823], [5.73, 4.651, 9.335], [3.613, 2.255, 5.833], [4.894, 7.078, 9.304], [6.387, 7.595, 13.222], [2.759, 10.514, 22.726], [9.765, 8.842, 23.856], [1.026, 6.406, 22.248], [0.926, 7.085, 20.35], [9.765, 3.542, 21.67], [2.736, 3.671, 17.836], [9.774, 5.416, 22.753], [4.32, 6.384, 18.155], [6.226, 8.77, 20.199], [8.016, 7.597, 23.984], [2.726, 5.302, 19.078], [7.998, 4.503, 21.18], [6.263, 2.45, 23.43], [8.274, 6.226, 16.375], [7.844, 9.962, 20.334], [0.769, 7.816, 14.902], [1.103, 2.204, 17.686], [8.284, 2.176, 17.622], [4.506, 1.115, 23.263], [8.007, 1.114, 23.275], [6.262, 8.851, 23.85], [10.047, 4.501, 13.094], [4.558, 4.512, 21.205], [1.003, 9.703, 20.523], [4.586, 9.872, 20.472], [4.518, 10.037, 24.566], [9.819, 2.68, 19.645], [9.766, 2.446, 23.446], [1.026, 1.141, 19.546], [4.463, 1.305, 19.334], [9.486, 2.685, 13.724], [4.526, 6.409, 22.246], [4.552, 7.28, 20.154], [2.764, 2.45, 23.428], [8.012, 7.238, 20.325], [2.754, 7.943, 22.049], [8.016, 6.42, 18.371], [4.474, 1.976, 21.441], [1.074, 4.777, 17.112], [2.718, 10.62, 18.991], [2.799, 3.529, 21.642], [6.276, 5.423, 22.743], [8.124, 2.012, 21.485], [1.005, 1.112, 23.273], [6.256, 7.942, 22.044], [4.515, 7.595, 23.987], [0.14, 1.914, 12.129], [1.011, 10.032, 24.575], [2.486, 7.788, 18.309], [8.174, 1.392, 19.543], [8.005, 10.035, 24.575], [2.76, 2.667, 19.708], [2.775, 5.42, 22.745], [1.016, 7.591, 23.993], [4.133, 2.229, 17.57], [8.03, 6.407, 22.246], [1.016, 4.469, 21.25], [9.263, 0.708, 14.407], [9.586, 3.264, 15.564], [6.264, 10.515, 22.714], [10.012, 3.443, 17.516], [9.804, 10.65, 18.97], [0.952, 6.376, 18.482], [9.71, 8.818, 20.078], [6.254, 3.462, 21.598], [2.762, 8.846, 23.855], [3.901, 4.995, 16.819], [6.305, 2.276, 19.708], [0.994, 1.908, 21.442], [9.768, 7.939, 22.048], [9.759, 10.51, 22.729], [2.796, 8.803, 20.081], [6.722, 2.677, 10.446], [3.422, 8.304, 12.83], [6.157, 3.653, 15.952], [6.755, 9.472, 15.826], [7.88, 0.61, 16.38], [9.562, 5.14, 18.602], [7.603, 3.014, 13.001], [10.126, 9.438, 14.661], [6.187, 5.664, 18.421], [2.775, 10.266, 16.219], [0.073, 6.106, 14.103], [9.866, 7.771, 18.375], [7.346, 7.027, 14.881], [9.18, 3.953, 10.169]]}, "run_times": ["melt and quench of 2 cells with the learned potential PET-MAD, 64 runs (158 atoms): 2,548 to 8,130 s each on 4 vCPUs (AMD EPYC, Intel Xeon).", "r²SCAN relaxation, 119 runs (158 atoms): 164 to 1,508 s each on 16 vCPUs (AMD EPYC, Intel Xeon).", "HSE06 single point, 3 runs (158 atoms): 474 to 675 s each on 16 vCPUs (AMD EPYC)."]}